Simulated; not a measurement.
{"formula": "Y3Ge7", "space_group": "Cmmm", "property": "surface energy and work function", "of": {"face": "(1 1 0)", "terminations": ["Ge, with Y at 0.40 Å, Ge at 0.75 Å, Y at 1.12 Å, Ge at 1.49 Å and Y at 1.84 Å beneath it as cut", "Ge, with Ge at 0.37 Å and Ge at 0.73 Å beneath it as cut"]}, "method": {"name": "r²SCAN on a slab", "program": "dft", "known_error": "In our r²SCAN tests, work functions were 0.2 eV too low on average and up to 0.7 (37 faces of 16 crystals), and five elements' mean surface energies within 21% of measurement; compounds' are untested."}, "notes": ["The surface stress is rough: in our test on one face of a metal, it went from 0.8 to 1.9 N/m with the mesh and the thickness.", "The cut breaks 19.2 Y–Ge (2.88 to 3.05 Å) and 13.4 Ge–Ge (2.56 to 3.07 Å) bonds per nm², for the two new faces together.", "The slab's two sides differ, so its energy and stress are their means, and any pair of numbers is in the order of the terminations.", "The slab is bare and stoichiometric. A learned potential (PET-OMat) chose its cut and starting positions, from which r²SCAN relaxed it, with its middle held. A reconstruction may have been missed, and no other thickness was tried."], "structure": {"cell": {"a": 4.017, "b": 24.998, "c": 4.121}, "sites": [["Y", "2a", 0, 0, 0], ["Y", "4i", 0, 0.1819, 0], ["Ge", "2c", 0.5, 0, 0.5], ["Ge", "4i", 0, 0.408, 0], ["Ge", "4j", 0, 0.093, 0.5], ["Ge", "4j", 0, 0.2819, 0.5]], "relaxed_in": "r²SCAN", "starting_structure": "a calculated one from the Open Quantum Materials Database", "slab": {"atoms": 30, "thickness_A": 11.9, "surface_cell": {"a": 4.12, "b": 12.66, "gamma": 90.0}}}, "values": {"mean_surface_energy_J_per_m2": 0.9, "work_function_eV": [3.82, 4.67], "mean_tensile_surface_stress_averaged_over_directions_N_per_m": 1.7, "outer_atoms_move_out_from_slab_middle_A": [{"Ge": 0.0}, {"Ge": -0.14}]}, "ground_state": {"method": "r²SCAN", "program": "dft", "energy_above_hull_meV_per_atom": 89, "magnetic_order": "none"}, "notes_on_the_results": {"notes": ["Another cut of this face gives 0.86 J/m²."]}, "run_times": {"this_property": ["The learned potential PET-OMat, first guess at the structure, which DFT may not use (10 atoms): 15 s on 4 vCPUs (Intel Xeon).", "The learned potential PET-OMat, screening and relaxations of candidate slabs, 4 runs (at most 112 atoms): from 35 s (1 face) to 6.3 min (15 faces) on 16 vCPUs, summing to 8.8 min.", "r²SCAN relaxation in a fixed cell, 2 runs (cell with vacuum): 21 s (10 atoms, 81 k-points, 5 steps) and 65 s (20 atoms, 45 k-points, 6 steps) on 4 vCPUs (AMD EPYC 9R45).", "r²SCAN relaxation in a fixed cell, 4 runs (cell with vacuum): from 98 s (30 atoms, 27 k-points, 5 steps) to 2.4 min (60 atoms, 15 k-points, 7 steps) on 16 vCPUs (Intel Xeon), summing to 7.7 min.", "r²SCAN single point (10 atoms, 196 k-points, cell with vacuum): 78 s on 4 vCPUs (Intel Xeon Platinum 8275CL).", "r²SCAN single point, 10 runs: from 35 s (30 atoms, 70 k-points, cell with vacuum) to 2.5 min (60 atoms, 35 k-points, cell with vacuum) on 16 vCPUs, summing to 14 min.", "Together these used 8.3 vCPU-hours.", "These runs were for 6 cuts of its faces together."]}}